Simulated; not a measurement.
{"formula": "Ni5Rh2Pd2", "space_group": "P-1", "property": "Bader charges", "method": {"name": "r²SCAN, with Bader's analysis of the density", "program": "our DFT code", "known_error": "In our tests on over 100 crystals, our DFT code's and VASP's mean charges of an element differed by 0.01 e in the median, and by about 0.3 e at most, in perchlorates, where our DFT code's match a calculation with all the electrons."}, "notes": ["A Bader charge is not an oxidation state: in a salt it's usually smaller, and in an alloy it also counts how the atoms share the space.", "Our own script averages the atoms' charges, and gives any maximum of the density on a bond between two like atoms of a non-metal or metalloid to those atoms.", "Electrons between the atoms, as in an electride, count as an atom's unless the density has a maximum there.", "The remaining notes are on the crystal's structure and ground state.", "r²SCAN can give a metal moments that are too large, or that the real one lacks, and can choose the wrong order."], "caution": "The crystal's structure or ground state is in some doubt; see the notes after the results.", "values": {"mean_charges_e": {"Ni": 0.18, "Rh": -0.19, "Pd": -0.27}, "mean_basin_volumes_Å3": {"Ni": 10.8, "Rh": 14.4, "Pd": 14.7}}, "structure": {"cell": {"a": 4.484, "b": 4.502, "c": 5.854, "alpha": 75.14, "beta": 82.39, "gamma": 80.2}, "sites": [["Ni", "1a", 0, 0, 0], ["Ni", "2i", 0.1112, 0.557, 0.7867], ["Ni", "2i", 0.3364, 0.6624, 0.3304], ["Rh", "2i", 0.4374, 0.2272, 0.1043], ["Pd", "2i", 0.2146, 0.1256, 0.5613]], "relaxed_in": "r²SCAN", "starting_structure": "a calculated one from the Alexandria database"}, "ground_state": {"method": "r²SCAN", "program": "our DFT code", "energy_above_hull_meV_per_atom": 43, "magnetic_order": "ferromagnetic"}, "notes_on_the_results": {"notes": ["The remaining notes are on the crystal's structure and ground state.", "The ground state leaves out spin–orbit coupling, which is strong on Rh, and can change or remove the moments, and with them the order and any gap."]}, "run_times": {"this_property": ["Our DFT code, r²SCAN single point with Bader charges (9 atoms, 847 k-points, spin-polarised): 2.6 min on 16 vCPUs (AMD EPYC)."]}}